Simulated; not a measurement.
{"formula": "Ca2Pd5Cu2Ag", "space_group": "P4/mbm", "property": "orbital make-up of the electronic states", "method": {"name": "r²SCAN, with Löwdin's projections of the states", "program": "our DFT code", "known_error": "In our tests on 61 crystals, our DFT code and VASP agreed within 0.05 eV on a centre and 1 point on a share nine times in ten, but another choice of orbitals often changes a share by 10 to 60% of itself, and typically moves a centre by 0.1 eV, or by 0.3 for an early metal's d and 0.7 for a metal's p."}, "notes": ["Our DFT code projects the states on free atoms' orbitals, made orthogonal by Löwdin's method, and our own script averages over energy, so counts and shares are approximate.", "A shell's centre is the mean energy of the middle 80% of its filled states, over all its element's atoms, and its marks are the means around their 10% and 90% points. Its count includes its share of the bonds, so a formally empty shell has one too.", "Energies are from the Fermi level, and states are counted down to −12 eV. A shell may have gaps between its marks, so its centre is a mean and needn't be a level. Weight in a distant band can pull a mark far out, and the centre too.", "Densities of states are of both spins, and are converged to about 5%, except beside narrow peaks and in dips. Those at the Fermi level are averaged over about 0.1 eV, so beside a steep edge they take in its tail.", "The empty d shell of Ca is projected on for the shares, and not for the counts.", "The d shell of Ca is wide enough to take in part of the neighbours' states, so its weight at the Fermi level can be too high."], "caution": "Some of these results are doubtful; see the notes after them.", "structure": {"cell": {"a": 9.359, "c": 3.882}, "sites": [["Ca", "4g", 0.1772, 0.6772, 0], ["Pd", "2c", 0, 0.5, 0.5], ["Pd", "8j", 0.0672, 0.208, 0.5], ["Cu", "4g", 0.3796, 0.8796, 0], ["Ag", "2a", 0, 0, 0]], "relaxed_in": "r²SCAN", "starting_structure": "a calculated one from the Alexandria database"}, "values": {"filled_shells": {"Pd 4d": {"electrons_per_atom": 9.6, "centre_eV": -2.45, "lower_mark_eV": -4.2, "upper_mark_eV": -1.0}, "Cu 3d": {"electrons_per_atom": 9.8, "centre_eV": -2.59, "lower_mark_eV": -3.9, "upper_mark_eV": -1.2}, "Ag 4d": {"electrons_per_atom": 9.9, "centre_eV": -4.32, "lower_mark_eV": -4.9, "upper_mark_eV": -2.4}}, "states_at_the_fermi_level_per_eV_per_atom": 0.25, "mean_states_per_eV_per_atom_in_ranges_from_the_fermi_level": {"−1.5 to 0 eV": 1.06, "−0.3 to 0 eV": 0.31, "0 to 0.3 eV": 0.25, "0 to 1.5 eV": 0.28}, "shares_at_the_fermi_level_percent": {"Pd 4d": 31, "Ca 3d": 9, "Cu 3d": 5, "Ag 4d": 1, "the rest": 53}, "states_at_the_fermi_level_per_eV_per_atom_of_its_element": {"Ca 3d": 0.12, "Pd 4d": 0.16, "Cu 3d": 0.067, "Ag 4d": 0.031}}, "ground_state": {"method": "r²SCAN", "program": "our DFT code", "energy_above_hull_meV_per_atom": 35, "magnetic_order": "none"}, "notes_on_the_results": {"notes": ["Within 1.5 eV of the Fermi level the density of states, per eV and atom and averaged over about 0.1 eV, is highest (2.35) at the lower end of that range. Within 1.5 eV of the Fermi level it is lowest (0.23) at +0.70 eV.", "The rest of the states lies in shells that aren't named, such as most elements' outer s, or in no orbital, as between the atoms. At the Fermi level it is so large that the named shells are a poor description. Most metals' empty p shells aren't projected on, so their neighbours' counts and shares take in part of that weight."]}, "run_times": {"this_property": ["Our DFT code, r²SCAN single point with density of states, 2 runs (20 atoms, 144 k-points, 833-point k-mesh for the density of states): 67 to 91 s each on 16 vCPUs (Intel Xeon).", "Of these, the runs added for the analysis of the shells (methods run: r²SCAN) used 24 vCPU-minutes.", "Of these, the runs added for the analysis of the Fermi level (methods run: r²SCAN) used 18 vCPU-minutes.", "A calculation may also rest on runs that weren't added for it."]}}